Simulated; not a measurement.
{"formula": "NiCrO4", "space_group": "C2/m", "property": "magnetic ground state among collinear orders", "method": {"name": "r²SCAN+U (U = 2.4 eV on Ni and 1 eV on Cr)", "program": "dft", "known_error": "On oxides and halides with a U in our tests, it told rightly whether a magnet has a net moment or is an antiferromagnet in 158 of 184, missed measured ordered moments by 0.3 μB on average, and gave an order to 10 of 11 that really have none. Its competing phases and elements may have used any of our builds. Put on one zero, their energies agreed within 0.13 meV per atom in nine of ten, but about one magnetic run in fifty ended in another state."}, "notes": ["The moments are spins alone, and a site's is that within a sphere whose radius is about 0.4 of its atom's shortest bond.", "A label such as Ni1 counts that element's sites, in the structure's order.", "In our tests on oxides of divalent Mn or Ni, the gap in r²SCAN with a U was mostly too narrow, by up to 1.8 eV."], "caution": "Some of these results are doubtful; see the notes after them.", "values": {"magnetic_order": "ferromagnetic", "kind_of_order_is_decided_in_this_method": true, "net_moment_μB_per_formula_unit": 2.0, "magnetisation_T": 0.33, "site_moments_μB": {"Ni1": 1.68, "Ni2": 1.68, "Cr1": 0.07, "Cr2": 0.06, "O1": 0.07, "O2": 0.03, "O3": 0.04, "O4": 0.03, "O5": 0.04}, "list_of_orders": [{"order": "parallel spins", "energy_meV_per_magnetic_atom": 0}, {"order": "spins opposed in none of the Ni1–Ni2 pairs at 3.15 Å, all of the Ni2–Ni2 pairs at 4.79 Å and all at 4.86 Å", "energy_meV_per_magnetic_atom": 1.0}, {"order": "spins opposed in none of the Ni1–Ni2 pairs at 3.15 Å, all of the Ni2–Ni2 pairs at 4.79 Å and half at 4.86 Å", "energy_meV_per_magnetic_atom": 1.4}, {"order": "spins opposed in all of the Ni1–Ni2 pairs at 3.15 Å, none of the Ni2–Ni2 pairs at 4.79 Å and all at 4.86 Å", "energy_meV_per_magnetic_atom": 3.7}]}, "structure": {"cell": {"a": 9.794, "b": 8.976, "c": 6.688, "beta": 104.53}, "sites": [["Ni", "4g", 0, 0.1782, 0], ["Ni", "4i", 0.2031, 0, 0.361], ["Cr", "4h", 0, 0.2553, 0.5], ["Cr", "4i", 0.2767, 0, 0.9094], ["O", "4i", 0.1418, 0, 0.037], ["O", "4i", 0.2151, 0, 0.6617], ["O", "8j", 0.0441, 0.1542, 0.3137], ["O", "8j", 0.1348, 0.349, 0.0212], ["O", "8j", 0.1363, 0.3536, 0.6071]], "relaxed_in": "r²SCAN+U (U = 2.4 eV on Ni and 1 eV on Cr)", "starting_structure": "a guess, made by putting other elements into another crystal's structure, and relaxing or resizing it with learned potentials"}, "ground_state": {"method": "r²SCAN+U", "program": "dft", "energy_above_hull_meV_per_atom": 20}, "notes_on_the_results": {"notes": ["By their coarse meshes of k-points, the list's energies can be several meV off.", "The crystal lies 20 meV per atom above another structure of this formula, a measured one (COD 1008082) in space group Cmcm.", "This is the lowest state found from 24 collinear starts. The list's distances and energies, per Ni, are from rougher runs with fewer k-points, on the structure relaxed from parallel spins. With the full k-points, and relaxed only where that promised a gain, the best other state lies 1.0 meV per Ni higher. The list leaves out further states, from +1.6 up."]}}